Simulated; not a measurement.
{"formula": "FeCoIrAl", "space_group": "F-43m", "property": "Bader charges", "method": {"name": "r²SCAN, with Bader's analysis of the density", "program": "our DFT code", "known_error": "In our tests on over 100 crystals, our DFT code's and VASP's mean charges of an element differed by 0.01 e in the median, and by about 0.3 e at most, in perchlorates, where our DFT code's match a calculation with all the electrons."}, "notes": ["A Bader charge is not an oxidation state: in a salt it's usually smaller, and in an alloy it also counts how the atoms share the space.", "Our own script averages the atoms' charges, and gives any maximum of the density on a bond between two like atoms of a non-metal or metalloid to those atoms.", "Electrons between the atoms, as in an electride, count as an atom's unless the density has a maximum there.", "The values leave out spin–orbit coupling.", "The remaining notes are on the crystal's structure and ground state.", "r²SCAN puts the magnetic metals Cr, Fe and Co too low in energy beside many of their compounds, so one that has been made can seem unstable, most of all where that element is among its competing phases.", "r²SCAN can give a metal moments that are too large, or that the real one lacks, and can choose the wrong order."], "structure": {"cell": {"a": 5.876}, "sites": [["Fe", "4a", 0, 0, 0], ["Co", "4c", 0.25, 0.25, 0.25], ["Ir", "4d", 0.75, 0.75, 0.75], ["Al", "4b", 0.5, 0.5, 0.5]], "relaxed_in": "r²SCAN", "starting_structure": "a calculated one from the Open Quantum Materials Database"}, "values": {"mean_charges_e": {"Fe": 0.63, "Co": -0.32, "Ir": -2.41, "Al": 2.1}, "mean_basin_volumes_Å3": {"Fe": 10.0, "Co": 12.8, "Ir": 23.1, "Al": 4.8}}, "ground_state": {"method": "r²SCAN", "program": "our DFT code", "energy_above_hull_meV_per_atom": 71, "magnetic_order": "ferromagnetic"}, "run_times": {"this_property": ["Our DFT code, r²SCAN single point with Bader charges (4 atoms, 16×16×16 k-mesh, spin-polarised): 33 s on 4 vCPUs (AMD EPYC)."]}}